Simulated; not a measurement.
{"formula": "Ba3TiIr2O9", "space_group": "P6_3/mmc", "property": "magnetic moments under pressure", "method": {"name": "r²SCAN, from cells of slightly less and more volume with the shape and atoms relaxed, at 0 K", "program": "dft", "known_error": "In our tests of r²SCAN on three strongly magnetic metals, the net moment's fall with pressure was within 12% of the measured one in two of them, but three times too small in YFe₂, and in 29 crystals whose d ln m/d ln V was 1 or more, another meta-GGA found no magnetic order in half, and typically differed by a factor of two in the rest."}, "notes": ["The values leave out spin–orbit coupling.", "The remaining notes are on the crystal's structure and ground state.", "Without a U, r²SCAN can turn an insulating oxide or halide with moments into a metal.", "The magnetic orders were compared without spin–orbit coupling, which is strong on Ir, and can change which is lowest.", "r²SCAN can give a metal moments that are too large, or that the real one lacks, and can choose the wrong order."], "caution": "The crystal's structure or ground state is in some doubt; see the notes after the results.", "values": {"log_moment_slope_with_log_volume": 0.32, "hydrostatic_bulk_modulus_GPa": 151}, "structure": {"cell": {"a": 5.711, "c": 14.235}, "sites": [["Ba", "2b", 0, 0, 0.25], ["Ba", "4f", "1/3", "2/3", 0.0892], ["Ti", "2a", 0, 0, 0], ["Ir", "4f", "1/3", "2/3", 0.6569], ["O", "6h", 0.5125, 0.025, 0.25], ["O", "12k", 0.1642, 0.3284, 0.5785]], "relaxed_in": "r²SCAN", "starting_structure": "a guess, made by putting other elements into another crystal's structure, and relaxing or resizing it with learned potentials"}, "ground_state": {"method": "r²SCAN", "program": "dft", "energy_above_hull_meV_per_atom": 0, "magnetic_order": "ferromagnetic"}, "notes_on_the_results": {"notes": ["With 2% less and more volume (steps of 0.02 in ln V), and the shape and atoms relaxed, in the same magnetic order, the pressure changes by +3.17 and −2.86 GPa, which is a bulk modulus of 151 GPa. Each 1% of volume changes a by 0.35% and c by 0.31%.", "The integral of the spin density's size, which is 0.15 μB per atom, changes by −0.59% when squeezed and by +0.68% when stretched, so d ln m/d ln V is 0.32. The net moment doesn't change.", "The remaining notes are on the crystal's structure and ground state.", "The Ir ions lie on a symmetry axis and, by a rough count from the net moment, may have their d level partly filled, and no run started from a Jahn–Teller distortion that alternates from ion to ion. So r²SCAN could have missed a gap that needs such a distortion, or an order of the orbitals or charges.", "The ground state's Fermi level lies about 0.5 eV below a gap of about 1.6 eV, with 4 holes between them for every 30 atoms.", "Spin–orbit coupling takes the ground state's largest spin moment from 0.48 to 0.29 μB."]}, "run_times": {"this_property": ["r²SCAN relaxation in a fixed cell, 5 runs (30 atoms, 324 k-points, spin-polarised): from 83 s (3 steps) to 3.0 min (4 steps) on 16 vCPUs (Intel Xeon), summing to 9.2 min."]}}